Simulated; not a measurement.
{"formula": "Nd(HSeO3)(SeO3)·2H2O", "space_group": "P2_12_12_1", "property": "band gap", "method": {"name": "HSE06, without phonons or spin–orbit coupling", "program": "our DFT code"}, "notes": ["HSE06's band edges were sought on its k-mesh, at points where the ground state's bands lie at or near their edges, and where its own levels pointed to a narrower gap. So a place that symmetry doesn't fix is usually taken from those bands, and is only rough.", "Real 4f levels can lie within the gap, and absorb light below it.", "Coordinates of k are in the reciprocal axes of the conventional cell.", "The remaining notes are on the crystal's structure and ground state.", "Nd is calculated as trivalent, with its 4f electrons held in the core, so their moment and levels are left out. Its PAW file is pslibrary's, regenerated with an added f projector that was set by agreement with VASP."], "structure": {"cell": {"a": 6.742, "b": 7.067, "c": 16.035}, "sites": [["Nd", "4a", 0.1254, 0.1166, 0.2139], ["H", "4a", 0.0181, 0.4261, 0.092], ["H", "4a", 0.0537, 0.2501, 0.8915], ["H", "4a", 0.0948, 0.2608, 0.0315], ["H", "4a", 0.1765, 0.0742, 0.9159], ["H", "4a", 0.2017, 0.1716, 0.5496], ["Se", "4a", 0.1367, 0.3182, 0.4265], ["Se", "4a", 0.1558, 0.38, 0.7264], ["O", "4a", 0.0235, 0.8892, 0.7004], ["O", "4a", 0.0744, 0.2095, 0.5223], ["O", "4a", 0.0816, 0.1649, 0.9379], ["O", "4a", 0.0914, 0.9024, 0.0946], ["O", "4a", 0.0988, 0.3117, 0.0893], ["O", "4a", 0.1475, 0.1195, 0.3671], ["O", "4a", 0.1895, 0.4407, 0.2581], ["O", "4a", 0.1948, 0.7949, 0.2644]], "relaxed_in": "r²SCAN+rVV10", "starting_structure": "a calculated one from the Materials Project"}, "values": {"band_gap_eV": 6.16, "gap_type": "indirect", "valence_top_at": "zone-boundary point k = (0, 0, 0.5)", "conduction_bottom_at": "near k = (0, 0.44, 0)", "least_direct_gap_eV": 6.26, "least_direct_gap_at": "near k = (0, 0.28, 0.08)"}, "ground_state": {"method": "r²SCAN+rVV10", "program": "our DFT code", "energy_above_hull_meV_per_atom": 0, "band_gap_eV": 5.09, "magnetic_order_without_4f_moments": "none"}, "notes_on_the_results": {"on_the_method": {"known_error": "In our tests on 19 crystals other than halides to which it gave over 6 eV, HSE06 missed the measured gap, mostly an edge of absorption, by 0.65 eV on average, and was usually too narrow."}}, "run_times": {"this_property": ["Our DFT code, HSE06 single point with band energies (64 atoms, 8 k-points, bands at 6 k-points): 6.5 min on 32 vCPUs (AMD EPYC)."]}}